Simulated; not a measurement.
{"formula": "Ti3VW", "space_group": "P-1", "property": "plasma frequency and Fermi velocity", "method": {"name": "r²SCAN", "program": "The DFT code and BoltzTraP2 26.3.1", "known_error": "In our tests on 28 metals, its plasma frequencies missed the measured ones by 13% in the median and were mostly too high, most of all in the magnets Fe and FeSn, at 1.7 and 2.6 times the measured."}, "notes": ["BoltzTraP2 interpolated the bands from 8102 irreducible k-points. The sums over the Fermi surface are at 300 K, without spin–orbit coupling. The plasma frequency is Drude's, unscreened. All electrons are taken to have one mean free path λ, which isn't calculated. Correlations that make electrons heavier are left out.", "These are the figures of the magnetic order that is given, and can change much with that order.", "The remaining notes are on the crystal's structure and ground state.", "r²SCAN can give a metal moments that are too large, or that the real one lacks, and can choose the wrong order."], "values": {"plasma_frequency_eV": 2.65, "rms_fermi_velocity_1e5_m_per_s": 2.11, "resistivity_times_mean_free_path_1e-16_ohm_m2": 16.5, "lowest_plasma_frequency_eV": 2.25, "highest_plasma_frequency_eV": 3.14, "resistivity_times_mean_free_path_along_best_axis_1e-16_ohm_m2": 12.9, "resistivity_times_mean_free_path_along_worst_axis_1e-16_ohm_m2": 21.1}, "structure": {"cell": {"a": 2.826, "b": 6.88, "c": 8.87, "alpha": 108.22, "beta": 90.03, "gamma": 98.69}, "sites": [["Ti", "2i", 0.129, 0.1114, 0.1616], ["Ti", "2i", 0.3729, 0.7015, 0.5468], ["Ti", "2i", 0.3773, 0.6999, 0.0508], ["V", "2i", 0.1758, 0.1093, 0.6486], ["W", "2i", 0.0191, 0.4926, 0.7482]], "relaxed_in": "r²SCAN", "starting_structure": "a calculated one from the Alexandria database"}, "ground_state": {"method": "r²SCAN", "program": "dft", "energy_above_hull_meV_per_atom": 65, "magnetic_order": "antiferromagnetic"}, "notes_on_the_results": {"notes": ["The plasma frequency is 3.14 eV at 4° from a, 2.50 at 13° from b and 2.25 at 3° from the normal to the ab plane, with a root mean square of 2.65. On their own k-mesh, these sums have 0.98 states per eV and atom at the Fermi level.", "The resistivity times λ is 12.9 × 10⁻¹⁶ Ω m² at 3° from a, 17.7 at 9° from b and 21.1 at 5° from the normal to the ab plane, with a harmonic mean of 16.5."]}, "run_times": {"this_property": ["r²SCAN single point with band energies, 37 runs (20 atoms, 384 k-points, spin-polarised): from 91 s to 2.9 min (both of those: bands at 386 k-points) on 16 vCPUs (AMD EPYC), summing to 83 min.", "BoltzTraP2, band interpolation and Boltzmann transport, 4 runs (20 atoms): from 7 s (32 bands, 122 irreducible k-points) to 42 s (34 bands, 2,653 irreducible k-points) on 4 vCPUs (AMD EPYC), summing to 63 s.", "BoltzTraP2, band interpolation and Boltzmann transport (20 atoms, 34 bands, 8,102 irreducible k-points): 2.7 min on 32 vCPUs (Intel Xeon).", "Together these used 24 vCPU-hours."]}}